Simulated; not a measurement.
{"formula": "C", "crystal": "diamond", "space_group": "Fd-3m", "property": "how much a point defect lowers the lattice thermal conductivity", "of": {"defect": "Co on C's site", "site": "8a (0.125, 0.125, 0.125)", "charge": -1, "unpaired_electrons": 2, "masses_amu": {"Co": 58.9, "C": 12.0}, "1e20_per_cm3_as_percent_of_the_atoms": 0.056}, "method": {"programs": "VASP 6.6.1, with our own scripts for the relaxations and force constants", "steps": ["The defect's spin and starting structure were taken from a separate search of ours in VASP, among several structures. By that search's energies in r²SCAN, set against HSE06's band edges, this is its stable charge for Fermi levels from 3.54 to 4.75 eV above the valence-band top, in a gap of 5.3 eV.", "The aim was to relax it in r²SCAN in supercells of 64 and 216 sites, and in HSE06 and PBEsol in 64, in a uniform background charge, and to take its force constants from moving the nearby atoms by ±0.02 Å, for its scattering of phonons. The runs have a cutoff of 420 eV and one k-point, away from Γ, but for r²SCAN's relaxation in the small supercell, which has 4 symmetric ones."], "sites_in_the_supercells": {"small": 64, "large": 216}}, "no_result": "Its force constants in r²SCAN, in the small supercell, leave one distortion unstable, but relaxing along that gained under 1 meV. So either its well is too flat for these force constants to resolve, or the single k-point has softened it, and no harmonic scattering rates can be given.", "structure": {"host": {"cell_in_Å": {"r²SCAN": {"a": 3.561}, "HSE06": {"a": 3.543}, "PBEsol": {"a": 3.555}}, "sites_in_r²SCAN": [["C", "8a", 0.125, 0.125, 0.125]], "origin_choice": 2, "starting_structure": "a measured one from the Crystallography Open Database"}}, "notes": ["VASP prints its BRMIX warning once in a charged cell's first, rough run, since that starts from neutral atoms' density. That one is harmless."], "run_times": ["r²SCAN relaxation in VASP, 2 runs (64 atoms): 561 to 638 s each on 32 vCPUs (AMD EPYC).", "r²SCAN relaxation in VASP, 2 runs (64 atoms): 42 to 74 s each on 16 vCPUs (AMD EPYC).", "r²SCAN force constants in VASP (64 atoms): 2,244 s on 16 vCPUs (AMD EPYC).", "the change in the force constants, and the supercell's stability: 1 s on 4 vCPUs (AMD EPYC)."]}